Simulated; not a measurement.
{"formula": "Na4HgPt3O8", "space_group": "C2/m", "property": "electric field gradients and quadrupole couplings", "method": {"name": "r²SCAN", "program": "dft", "known_error": "These runs use's own PAW data, which differ from the ground state's."}, "notes": ["The gradients are for atoms at rest. Vzz is the tensor's principal value of largest size. A coupling is the size of eQVzz/h, for the isotope's tabulated quadrupole moment Q (Stone, IAEA, INDC(NDS)-0833, 2021). A site's number counts its element's sites in the structure's order.", "Spin–orbit coupling is left out, which can move the gradients at and beside Hg and Pt. In our tests it moved some heavy elements' by next to nothing, and Bi's in Bi₂Se₃ by over half.", "We haven't compared a gradient at Hg with measurement, so the known error doesn't cover it.", "The remaining notes are on the crystal's structure and ground state.", "In our tests on compounds of Rh, Ir, Pd, Pt or Au with oxygen or a halogen, the gap in r²SCAN was typically 30 to 50% narrower than HSE06's, which may itself be too wide."], "caution": "Some of these results are doubtful; see the notes after them.", "values": {"sites": {"Na1": {"Vzz_1e21_V_per_m2": -3.12, "asymmetry": 0.08, "isotope": "23Na", "quadrupole_coupling_size_MHz": 7.85, "highest_NQR_line_MHz": 3.93}, "Na2": {"Vzz_1e21_V_per_m2": -1.62, "asymmetry": 0.64, "isotope": "23Na", "quadrupole_coupling_size_MHz": 4.08, "highest_NQR_line_MHz": 2.18}, "Na3": {"Vzz_1e21_V_per_m2": 1.92, "asymmetry": 0.1, "isotope": "23Na", "quadrupole_coupling_size_MHz": 4.83, "highest_NQR_line_MHz": 2.42}, "Hg": {"Vzz_1e21_V_per_m2": 57.5, "asymmetry": 0.17, "Vzz_axis": "at 84° to its shortest bond (to O)", "isotope": "201Hg", "quadrupole_coupling_size_MHz": 538, "highest_NQR_line_MHz": 270}, "Pt1": {"Vzz_1e21_V_per_m2": null}, "Pt2": {"Vzz_1e21_V_per_m2": null}, "O1": {"Vzz_1e21_V_per_m2": -15.1, "asymmetry": 0.44, "isotope": "17O", "quadrupole_coupling_size_MHz": 9.37, "highest_NQR_line_MHz": 2.71}, "O2": {"Vzz_1e21_V_per_m2": -12.2, "asymmetry": 0.56, "isotope": "17O", "quadrupole_coupling_size_MHz": 7.54, "highest_NQR_line_MHz": 2.15}, "O3": {"Vzz_1e21_V_per_m2": 9.2, "asymmetry": 0.84, "isotope": "17O", "quadrupole_coupling_size_MHz": 5.69, "highest_NQR_line_MHz": 1.55}}}, "structure": {"cell": {"a": 11.664, "b": 6.305, "c": 6.042, "beta": 116.27}, "sites": [["Na", "2a", 0, 0, 0], ["Na", "2b", 0, 0.5, 0], ["Na", "4f", 0.25, 0.25, 0.5], ["Hg", "2c", 0, 0, 0.5], ["Pt", "2d", 0, 0.5, 0.5], ["Pt", "4e", 0.25, 0.25, 0], ["O", "4i", 0.2113, 0, 0.1743], ["O", "4i", 0.2621, 0, 0.7954], ["O", "8j", 0.0593, 0.277, 0.7688]], "relaxed_in": "r²SCAN", "starting_structure": "a calculated one from the Alexandria database"}, "ground_state": {"method": "r²SCAN", "program": "dft", "energy_above_hull_meV_per_atom": 62, "magnetic_order": "none"}, "notes_on_the_results": {"notes": ["In 10²¹ V/m², Vzz comes out as +9.14 (asymmetry 0.87) at Pt1 and −11.1 (asymmetry 0.61) at Pt2. That isn't given as a value, since it's what is left of large parts that cancel, on which our codes have disagreed.", "Where the asymmetry is near 1, Vzz's sign and axis say little."]}, "run_times": {"this_property": ["r²SCAN single point with electric field gradients (16 atoms, 192 k-points): 60 s on 4 vCPUs (Intel Xeon)."]}}